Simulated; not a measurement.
{"formula": "CaPdCuSi2", "space_group": "I-4m2", "property": "electric field gradients and quadrupole couplings", "method": {"name": "r²SCAN", "program": "our DFT code", "known_error": "In our tests on 74 crystals, 83 quadrupole couplings of various elements lay typically 10% from the measured ones, and within 25% four times in five, though small ones can be far off."}, "notes": ["The gradients are for atoms at rest. Vzz is the tensor's principal value of largest size. A coupling is the size of eQVzz/h, for the isotope's tabulated quadrupole moment Q (Stone, IAEA, INDC(NDS)-0833, 2021).", "The gradient at Pd is what is left of large parts that cancel. In our repeats of gradients over 0.3 × 10²¹ V/m² that passed our other checks, our DFT code's and VASP's sizes differed by over a quarter at 3 of 36 sites of Pd and 12 of 55 of Pt."], "caution": "Some of these results are doubtful; see the notes after them.", "structure": {"cell": {"a": 4.13, "c": 9.83}, "sites": [["Ca", "2a", 0, 0, 0], ["Pd", "2c", 0, 0.5, 0.25], ["Cu", "2d", 0, 0.5, 0.75], ["Si", "4e", 0, 0, 0.3793]], "relaxed_in": "r²SCAN", "starting_structure": "a calculated one, made by putting other elements into a structure from the Materials Project or the Crystallography Open Database and relaxing it with the learned potential PET-OMat"}, "values": {"sites": {"Ca": {"Vzz_1e21_V_per_m2": 0.08, "asymmetry": 0.0, "isotope": "43Ca", "quadrupole_coupling_size_MHz": 0.077, "highest_NQR_line_MHz": 0.017}, "Pd": {"Vzz_1e21_V_per_m2": 1.26, "asymmetry": 0.0, "isotope": "105Pd", "quadrupole_coupling_size_MHz": 20.2, "highest_NQR_line_MHz": 6.05}, "Cu": {"Vzz_1e21_V_per_m2": 0.63, "asymmetry": 0.0, "Vzz_axis": "along c", "isotope": "63Cu", "quadrupole_coupling_size_MHz": 3.36, "highest_NQR_line_MHz": 1.68}, "Si": {"Vzz_1e21_V_per_m2": 0.97, "asymmetry": 0.18}}}, "ground_state": {"method": "r²SCAN", "program": "our DFT code", "energy_above_hull_meV_per_atom": 11, "magnetic_order": "none"}, "notes_on_the_results": {"notes": ["By Löwdin's projections, Cu's d orbitals hold 9.69 electrons, and dxy + dx²−y² − (dxz + dyz)/2 − dz² is 0.00, with z along the axis of Vzz. These counts move charge from anions to cations, so they compare only between sites with like neighbours, and to about 0.03 electron. A positive imbalance makes Vzz more positive, but uneven p orbitals, which aren't counted, often outweigh it.", "At Ca, Pd and Si, a coarser mesh of k-points may change the gradient by up to a quarter, or by 0.04 × 10²¹ V/m² where it is small."]}, "run_times": {"this_property": ["Our DFT code, r²SCAN single point with electric field gradients, 2 runs (5 atoms): 21 s (2,304 k-points) and 37 s (4,800 k-points) on 4 vCPUs (AMD EPYC).", "Our DFT code, r²SCAN single point (5 atoms, 1,125 k-points): 16 s on 4 vCPUs (AMD EPYC).", "Together these used 4.9 vCPU-minutes."]}}